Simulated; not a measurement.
{"formula": "Ta2CN", "space_group": "P4/mmm", "property": "core-level binding energy in X-ray photoemission", "of": {"line": "N 1s"}, "method": {"name": "HSE06 without the valence electrons' spin–orbit coupling, with a core electron lifted to the Fermi level on one atom in a supercell of 32 atoms, and the valence electrons relaxed (ΔSCF)", "program": "dft", "known_error": "In our tests without moments, this calculation in HSE06 missed 25 measured lines of B to Ti by 0.45 eV on average, mostly on the low side."}, "notes": ["The energies are the calculation's own, with no measured line to set their scale. In the supercell, the DFT code's search for a lower state of the electrons was off. Satellites, vibrations and surfaces are left out."], "structure": {"cell": {"a": 3.129, "c": 4.434}, "sites": [["Ta", "1a", 0, 0, 0], ["Ta", "1d", 0.5, 0.5, 0.5], ["C", "1b", 0, 0, 0.5], ["N", "1c", 0.5, 0.5, 0]], "relaxed_in": "r²SCAN", "starting_structure": "an ordered model of a disordered alloy, made by putting other elements into a structure from the Materials Project or the Crystallography Open Database and relaxing it with the learned potential PET-OMat"}, "values": {"binding_energy_from_the_fermi_level_eV": 398.0, "counted_from": "the Fermi level"}, "ground_state": {"method": "r²SCAN", "program": "dft", "energy_above_hull_meV_per_atom": 178, "magnetic_order": "none"}, "notes_on_the_results": {"notes": ["The same calculation in plain r²SCAN gives 398.36 eV. Part of that difference is the core's own, and alike in all of the element's crystals.", "The energies include +0.12 eV, by which a finer search of the k-points moves their zero in the ground state's own functional.", "The remaining notes are on the crystal's structure and ground state.", "Another structure of this formula, one from the Materials Project in space group I4_1/amd, lies 20 meV per atom below the crystal."]}, "run_times": {"this_property": ["HSE06 single point (4 atoms, 512 k-points): 31 s on 16 vCPUs (AMD EPYC).", "HSE06 ΔSCF core-level binding energy from a ground state and a spin-polarised core-hole run (32 atoms, 4×4×4 k-mesh): 8.9 min on 16 vCPUs (AMD EPYC).", "r²SCAN single point (4 atoms, 512 k-points): 4 s on 4 vCPUs (AMD EPYC).", "r²SCAN ΔSCF core-level binding energy from a ground state and a spin-polarised core-hole run (32 atoms, 4×4×4 k-mesh): 22 s on 16 vCPUs (AMD EPYC).", "Together these used 2.6 vCPU-hours."]}}